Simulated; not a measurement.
{"material": "amorphous Si₆₃Al₃₇ oxide", "family": "silicate glasses and oxynitrides", "design": {"base": "Si", "second": "Al", "second_percent": 37, "third": null, "third_percent": 0, "fourth": null, "fourth_percent": 0, "nitrogen": 0}, "nominal_atomic_percent": {"Al": 13.14, "O": 64.48, "Si": 22.38}, "method": "One cell of this glass, which learned potentials quenched from the melt and DFT then relaxed. One cell's values scatter about the glass's. Springs kept the hot anions from pairing. So fast a quench leaves more disorder than a real glass has, and the composition may really crystallise or unmix. VASP then calculated the cells in r²SCAN+rVV10 at one k-point, without spin. A cell counts as relaxed if no force is over 0.15 eV/Å. A learned potential proposes how the ions follow a strain or a field, and directions in which it slides are pinned. That can leave one cell's modulus a fifth too high. The moduli are Voigt's averages, an upper bound. Neighbours are counted within 1.32 times the cation's usual distance to its three nearest anions, and their means are over the cations. The mean bond length averages each kind of bond's median. The formation energy is from the elements' crystals and molecules, whose runs had their own cutoff and k-meshes, with no correction. The electrons' responses are plain r²SCAN's. The spectrum is of independent electrons on a finer mesh, with the empty bands raised by HSE06's shift. Tauc's line is fitted where α is 30,000 to 200,000 per cm, and no gap is given where it ends well below the cells' lowest transitions. The index is at 633 nm, from ε∞ in a finite field, with that spectrum's dispersion.", "check_against_measurements": {"summary": "Against measurements on dense films and bulk glasses of oxides and oxynitrides, this method's mean error, and its root-mean-square error in a change, were: density 1% low and 5% (45 cases); Young's modulus 18% low and 21% (29 cases); index 1% high and 3% (34 cases); dielectric constant κ 3% low and 37% (76 cases); Tauc gap 13% low and 23% (31 cases, and 1 with no value). Over amorphous materials of all sorts, they were 1% high and 2% for 50 bond lengths, and 1% high and 13% for 53 coordination numbers. No formation energy or thermal conductivity was compared.", "properties": {"density": {"bar": "met", "least_change_taken_as_resolved": "12%"}, "Young's modulus": {"bar": "missed, with an error in a change of 21% (23% among films), against a bar of 11% and 64% for predicting no change", "least_change_taken_as_resolved": "26%"}, "refractive index": {"bar": "missed, with an error in a change of 4.1% among films, against a bar of 3.5% and 19% for predicting no change", "least_change_taken_as_resolved": "7%"}, "dielectric constant κ": {"bar": "missed, with an error in a change of 37% (45% among films), against a bar of 15% and 90% for predicting no change", "least_change_taken_as_resolved": "57%"}, "Tauc gap": {"bar": "missed, with an error in a change of 23%, against a bar of 9% and 39% for predicting no change", "least_change_taken_as_resolved": "26%"}, "mean bond length": {"bar": "missed, with an error in a change of 2.7% among films, against a bar of 2% and 22% for predicting no change", "least_change_taken_as_resolved": "4%"}, "mean coordination number": {"bar": "missed, with an error in a change of 13% (15% among films), against a bar of 10% and 69% for predicting no change", "least_change_taken_as_resolved": "17%"}}}, "atoms_in_the_cell": {"Al": 14, "O": 67, "Si": 23}, "density_g_per_cm3": 2.241, "youngs_modulus_gpa": 68.135, "mean_coordination": 4.027, "mean_bond_length_angstrom": 1.671, "formation_energy_ev_per_atom": -3.007, "bulk_modulus_gpa": 46.331, "shear_modulus_gpa": 27.148, "failures": [], "structure_from_the_learned_potential": {"cubic_cell_side_angstrom": 11.591, "positions_angstrom": {"Al": [[6.975, 0.335, 3.154], [4.793, 2.036, 7.924], [0.188, 11.076, 8.834], [7.331, 5.003, 7.411], [3.483, 7.203, 3.904], [3.052, 6.789, 7.144], [4.493, 11.582, 5.631], [6.918, 0.775, 5.824], [0.034, 1.484, 3.12], [1.741, 1.393, 7.985], [0.419, 11.175, 5.613], [11.562, 2.659, 5.963], [2.679, 0.995, 10.384], [4.88, 9.758, 2.498]], "O": [[6.426, 9.972, 11.401], [1.466, 10.075, 4.823], [2.687, 2.198, 0.008], [1.388, 10.04, 0.556], [8.282, 1.433, 8.792], [10.272, 2.977, 9.685], [10.227, 4.199, 0.433], [5.903, 11.515, 4.582], [2.544, 5.292, 6.44], [2.58, 6.658, 2.555], [5.721, 11.397, 1.883], [10.866, 8.446, 0.417], [4.962, 6.492, 4.31], [2.271, 6.861, 8.709], [1.537, 2.79, 6.907], [8.322, 0.17, 4.382], [6.65, 5.754, 8.751], [9.671, 1.682, 0.351], [8.382, 9.142, 4.712], [10.88, 2.966, 2.819], [10.427, 10.512, 5.668], [3.361, 0.894, 4.683], [5.932, 2.595, 9.091], [6.95, 2.473, 5.584], [8.571, 3.912, 7.813], [10.408, 10.882, 11.58], [8.803, 8.639, 2.103], [4.537, 6.607, 10.081], [3.721, 10.181, 6.213], [2.66, 3.399, 4.652], [6.422, 9.185, 2.969], [8.083, 11.211, 6.73], [3.963, 2.558, 2.462], [0.297, 9.686, 9.806], [3.433, 11.174, 10.917], [3.896, 9.373, 1.186], [10.665, 0.243, 2.402], [3.332, 1.464, 8.744], [6.369, 8.292, 9.273], [10.133, 11.24, 8.422], [1.018, 11.532, 7.259], [4.727, 7.118, 7.491], [2.379, 6.305, 11.428], [9.276, 6.467, 0.739], [7.002, 5.679, 5.922], [4.168, 3.236, 6.868], [3.752, 9.076, 3.778], [7.972, 3.212, 10.749], [10.45, 2.135, 7.194], [2.706, 7.754, 5.551], [7.498, 6.874, 3.663], [5.457, 0.721, 6.946], [1.76, 1.831, 2.63], [6.416, 4.421, 3.745], [11.209, 4.114, 5.148], [1.062, 0.885, 9.567], [2.919, 8.671, 10.452], [8.828, 3.576, 4.347], [7.728, 10.467, 9.261], [8.138, 11.462, 1.423], [10.077, 5.38, 2.953], [6.652, 0.953, 11.057], [0.252, 1.232, 4.882], [8.463, 8.514, 10.959], [7.089, 2.039, 2.956], [2.175, 4.287, 1.501], [0.303, 6.053, 1.291]], "Si": [[8.599, 11.381, 8.318], [10.268, 4.043, 3.833], [7.301, 3.123, 4.119], [8.921, 10.548, 5.264], [9.487, 2.731, 8.296], [2.975, 7.088, 10.139], [10.402, 5.506, 1.375], [6.691, 11.355, 0.56], [1.905, 5.888, 1.318], [3.051, 2.127, 3.753], [9.765, 0.265, 1.09], [7.768, 8.42, 3.352], [5.549, 6.924, 8.856], [9.32, 8.062, 0.67], [2.845, 9.361, 5.161], [2.811, 3.772, 6.235], [9.562, 3.067, 11.159], [2.933, 9.802, 11.588], [11.584, 9.74, 11.379], [7.237, 9.223, 10.205], [7.099, 2.087, 10.008], [6.435, 5.891, 4.431], [2.674, 2.792, 1.453]]}}, "structure_relaxed_by_dft": {"cubic_cell_side_angstrom": 11.58, "positions_angstrom": {"Al": [[6.965, 0.323, 3.144], [4.795, 2.035, 7.909], [0.19, 11.062, 8.826], [7.312, 4.979, 7.391], [3.485, 7.206, 3.902], [3.033, 6.789, 7.133], [4.498, 11.563, 5.635], [6.918, 0.777, 5.808], [0.04, 1.485, 3.111], [1.748, 1.384, 7.976], [0.424, 11.17, 5.601], [11.551, 2.654, 5.955], [2.689, 0.998, 10.368], [4.882, 9.768, 2.505]], "O": [[6.403, 9.958, 11.392], [1.469, 10.066, 4.811], [2.695, 2.202, 0.001], [1.391, 10.052, 0.555], [8.263, 1.43, 8.785], [10.26, 2.952, 9.676], [10.213, 4.191, 0.434], [5.893, 11.499, 4.574], [2.532, 5.283, 6.446], [2.579, 6.665, 2.556], [5.691, 11.401, 1.878], [10.872, 8.432, 0.422], [4.95, 6.474, 4.314], [2.246, 6.892, 8.694], [1.538, 2.774, 6.893], [8.306, 0.174, 4.383], [6.616, 5.719, 8.728], [9.649, 1.671, 0.351], [8.379, 9.136, 4.716], [10.902, 2.98, 2.807], [10.425, 10.51, 5.662], [3.359, 0.881, 4.681], [5.921, 2.6, 9.081], [6.926, 2.478, 5.569], [8.546, 3.891, 7.802], [10.393, 10.865, 11.578], [8.809, 8.64, 2.103], [4.504, 6.581, 10.062], [3.717, 10.168, 6.226], [2.656, 3.393, 4.639], [6.44, 9.225, 2.96], [8.085, 11.206, 6.726], [3.976, 2.545, 2.464], [0.301, 9.667, 9.794], [3.453, 11.178, 10.921], [3.889, 9.369, 1.207], [10.645, 0.247, 2.412], [3.337, 1.461, 8.73], [6.359, 8.258, 9.284], [10.122, 11.242, 8.44], [1.013, 11.519, 7.249], [4.706, 7.118, 7.484], [2.344, 6.322, 11.418], [9.264, 6.464, 0.734], [7.009, 5.671, 5.904], [4.165, 3.222, 6.843], [3.771, 9.076, 3.79], [7.961, 3.217, 10.74], [10.438, 2.122, 7.178], [2.708, 7.746, 5.543], [7.474, 6.885, 3.642], [5.466, 0.72, 6.939], [1.765, 1.828, 2.62], [6.436, 4.425, 3.712], [11.208, 4.113, 5.143], [1.071, 0.874, 9.559], [2.934, 8.678, 10.449], [8.835, 3.529, 4.343], [7.71, 10.448, 9.247], [8.116, 11.442, 1.429], [10.029, 5.373, 2.956], [6.654, 0.949, 11.043], [0.263, 1.233, 4.871], [8.463, 8.526, 10.954], [7.079, 2.027, 2.942], [2.204, 4.292, 1.503], [0.297, 6.027, 1.323]], "Si": [[8.588, 11.37, 8.32], [10.262, 4.036, 3.831], [7.297, 3.114, 4.101], [8.916, 10.545, 5.267], [9.475, 2.718, 8.284], [2.953, 7.096, 10.129], [10.377, 5.494, 1.382], [6.666, 11.343, 0.559], [1.9, 5.887, 1.323], [3.054, 2.116, 3.748], [9.742, 0.258, 1.098], [7.769, 8.428, 3.349], [5.53, 6.903, 8.847], [9.321, 8.058, 0.67], [2.848, 9.356, 5.163], [2.803, 3.762, 6.224], [9.55, 3.058, 11.149], [2.942, 9.807, 0.007], [11.577, 9.731, 11.369], [7.221, 9.21, 10.2], [7.087, 2.094, 10.0], [6.433, 5.887, 4.415], [2.691, 2.792, 1.45]]}}, "run_times": ["melt and quench on the learned potential PET-MAD-S 1.6 (with VASP's single points, to correct its pressure), 5 runs (96 to 104 atoms): 5,794 to 7,646 s each on 4 vCPUs (AMD EPYC).", "r²SCAN+rVV10 relaxation in VASP, 6 runs (96 to 104 atoms): 206 to 444 s each on 16 vCPUs (AMD EPYC, Intel Xeon).", "r²SCAN response to a field in VASP, 4 runs (96 to 104 atoms): 847 to 1,836 s each on 16 vCPUs (AMD EPYC, Intel Xeon).", "r²SCAN+rVV10 force constants in VASP, 4 runs (96 to 104 atoms): 423 to 668 s each on 16 vCPUs (AMD EPYC, Intel Xeon).", "r²SCAN+rVV10 elastic constants in VASP, 6 runs (96 to 104 atoms): 647 to 1,533 s each on 16 vCPUs (AMD EPYC, Intel Xeon).", "HSE06 levels in VASP, 4 runs (96 to 104 atoms): 106 to 157 s each on 16 vCPUs (AMD EPYC, Intel Xeon).", "r²SCAN optical spectrum in VASP, 4 runs (96 to 104 atoms): 312 to 807 s each on 16 vCPUs (AMD EPYC, Intel Xeon).", "r²SCAN response to a field in VASP (again, by damped steps, as the Born charges had missed their sum rule), 2 runs (96 to 101 atoms): 926 to 1,454 s each on 16 vCPUs (AMD EPYC, Intel Xeon).", "melt and quench on the learned potential PET-MAD-S 1.6 (101 atoms): 3,654 s on 4 vCPUs (Intel Xeon)."]}